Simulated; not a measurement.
{"formula": "BaTa2F12", "space_group": "P1", "property": "effective masses", "method": {"name": "r²SCAN without spin–orbit coupling or phonons, as the bare bands' conductivity masses, averaged over each edge's carriers at 300 K", "program": "The DFT code and BoltzTraP2 26.3.1"}, "notes": ["A carrier's mass is the harmonic mean over directions.", "The distance to the next band is the least at one k-point, among the states within 0.1 eV of the edge.", "A density-of-states mass gives the effective density of states at 300 K, and can lie under the conductivity mass where a band isn't parabolic.", "Spin–orbit coupling on its heavy atoms can change the masses markedly.", "Values are capped at 50 mₑ. A heavier mass is only rough, and the interpolation's noise can make it far too light.", "The remaining notes are on the crystal's structure and ground state.", "The gap of a halide in r²SCAN is typically 25 to 35% too narrow, by our tests.", "With spin–orbit coupling a gap in r²SCAN is usually too narrow, so it needn't be nearer the real one than the gap without."], "caution": "Some of these results are doubtful; see the notes after them.", "structure": {"cell": {"a": 5.709, "b": 5.693, "c": 8.737, "alpha": 79, "beta": 85.67, "gamma": 62.99}, "sites": [["Ba", "1a", 0, 0, 0], ["Ta", "1a", 0.36, 0.2672, 0.2193], ["Ta", "1a", 0.3335, 0.4611, 0.6353], ["F", "1a", 0.0033, 0.7026, 0.552], ["F", "1a", 0.1276, 0.1259, 0.3004], ["F", "1a", 0.2295, 0.622, 0.2594], ["F", "1a", 0.1741, 0.2533, 0.7581], ["F", "1a", 0.4461, 1.0127, 0.0739], ["F", "1a", 0.2744, 0.6879, 0.7814], ["F", "1a", 0.3807, 0.239, 0.4725], ["F", "1a", 0.5485, 0.4077, 0.0588], ["F", "1a", 0.5295, 0.6024, 0.5055], ["F", "1a", 0.7087, 0.0223, 0.2817], ["F", "1a", 0.651, 0.1984, 0.7484], ["F", "1a", 1.0733, 0.4689, 0.0595]], "relaxed_in": "r²SCAN", "starting_structure": "a calculated one from the Open Quantum Materials Database"}, "values": {"electron_mass_mₑ": "over 50", "electron_masses_by_direction_mₑ": {"at 9° from the normal to the ac plane": 39, "at 7° from a": "over 50", "at 7° from the normal to the ab plane": "over 50"}, "electron_density_of_states_mass_mₑ": 22, "effective_density_of_conduction_states_at_300_K_per_cm3": 2.7e+21, "conduction_bottom_at": "Γ", "distance_to_the_next_conduction_band_eV": 0.06, "hole_mass_mₑ": 30, "hole_masses_by_direction_mₑ": {"at 9° from [1−10]": 16, "at 9° from [110]": 30, "at 2° from the normal to the ab plane": "over 50"}, "hole_density_of_states_mass_mₑ": 21, "effective_density_of_valence_states_at_300_K_per_cm3": 2.4e+21, "valence_top_at": "Γ", "distance_to_the_next_valence_band_eV": 0.02}, "ground_state": {"method": "r²SCAN", "program": "dft", "energy_above_hull_meV_per_atom": 25, "magnetic_order": "none"}, "notes_on_the_results": {"notes": ["Electrons, whose edge lies at Γ: 39.4 mₑ at 9° from the normal to the ac plane, 100 at 7° from a and 220 at 7° from the normal to the ab plane, with a harmonic mean of 76. Their density-of-states mass, with all bands and valleys, is 22.5 mₑ. At the edge's own wavevector, the next band lies 0.09 eV higher. Among the states within 0.1 eV of the edge, that vertical distance falls to about 0.06 eV.", "Holes, whose edge lies at Γ: 15.9 mₑ at 9° from [1−10], 30.5 at 9° from [110] and 320 at 2° from the normal to the ab plane, with a harmonic mean of 30.4. Their density-of-states mass, with all bands and valleys, is 21.2 mₑ. At the edge's own wavevector, the next band lies 0.06 eV lower. Among the states within 0.1 eV of the edge, that vertical distance falls to about 0.02 eV.", "The remaining notes are on the crystal's structure and ground state.", "The crystal's relaxation moved far from the starting structure."], "on_the_method": {"known_error": "We have no test on bands as narrow as its electrons' and holes', whose masses depend strongly on the functional, and whose real carriers often hop as small polarons."}}, "run_times": {"this_property": ["r²SCAN single point with band energies, 4 runs (15 atoms, 40 k-points): from 15 s (bands at 114 k-points) to 25 s (bands at 320 k-points) on 16 vCPUs (AMD EPYC), summing to 74 s.", "BoltzTraP2, band interpolation and Boltzmann transport (15 atoms, 11 bands, 316 irreducible k-points): 6 s on 4 vCPUs (AMD EPYC).", "Together these used 20 vCPU-minutes."]}}